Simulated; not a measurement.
{"formula": "CuAgAl", "space_group": "P2_1/m", "property": "relaxed structure and formation energy", "method": {"name": "r²SCAN", "program": "dft", "known_error": "On alloys and other crystals with few anions or none in our tests, it missed measured formation enthalpies by 0.05 eV per atom and volumes by 1.5% on average. Its competing phases and elements may have used any of our builds. Put on one zero, their energies agreed within 0.13 meV per atom in nine of ten, but about one magnetic run in fifty ended in another state."}, "notes": ["A learned potential took the relaxation's first steps, and DFT finished it. No distortion of lower symmetry was looked for, except any that an order of spins or orbitals brings, so the crystal may be unstable against one.", "The hull is built from a list of measured and predicted phases of these elements, in the same method. Most of those were relaxed by a learned potential and then loosely by DFT, which in a few left the potential's cell as it was.", "In our tests the cohesive energies of 22 transition metals missed by 0.4 eV per atom on average, and a compound carries its elements' errors in proportion.", "The states at the Fermi level are averaged over about 0.1 eV.", "The formation energy is relative to fcc Cu, fcc Ag and fcc Al.", "Our list of phases has no other structure of this formula, so none was compared."], "structure": {"cell": {"a": 4.722, "b": 4.39, "c": 4.802, "beta": 119.29}, "sites": [["Cu", "2e", 0.028, 0.25, 0.366], ["Ag", "2e", 0.3247, 0.25, 0.0089], ["Al", "2e", 0.6833, 0.25, 0.6642]], "relaxed_in": "r²SCAN", "before_relaxation": {"source": "a calculated one from the Alexandria database", "space_group": "P2_1/m", "cell": {"a": 4.743, "b": 4.463, "c": 4.851, "beta": 118.91}, "sites": [["Cu", "2e", 0.0276, 0.25, 0.3687], ["Ag", "2e", 0.3258, 0.25, 0.0111], ["Al", "2e", 0.6851, 0.25, 0.6673]]}}, "values": {"formation_energy_eV_per_atom": -0.077, "energy_above_hull_meV_per_atom": 86, "cohesive_energy_eV_per_atom": 3.53, "band_gap_eV": 0.0, "states_at_fermi_level_per_eV_per_atom": 0.27, "unenhanced_sommerfeld_coefficient_mJ_per_K2_per_mol_of_atoms": 0.63, "density_g_per_cm3": 7.59, "volume_Å3_per_atom": 14.47, "magnetic_order": "none", "dimensions_of_bonding": 3, "is_polar": false, "nearest_neighbours_Å": {"Cu–Cu": 2.62, "Cu–Al": 2.63, "Ag–Al": 2.65}, "neighbours": {"Cu": "2 Cu at 2.62 Å, 5 Al at 2.63 to 2.94 Å and 5 Ag (2 at 2.69, 2 at 2.81 and 1 at 2.90 Å) [anticuboctahedron]", "Ag": "5 Al at 2.65 to 2.89 Å, 5 Cu (2 at 2.69, 2 at 2.81 and 1 at 2.90 Å) and 2 Ag at 2.78 Å [anticuboctahedron]", "Al": "5 Cu at 2.63 to 2.94 Å, 5 Ag at 2.65 to 2.89 Å and 2 Al at 2.76 Å [anticuboctahedron]"}, "lowest_mixture_of_other_formulas": [{"formula": "Ag4Al", "space_group": "P2_13", "share_of_atoms": 0.417, "formation_energy_eV_per_atom": -0.062, "structure_is_by_analogy": true}, {"formula": "CuAl", "space_group": "C2/m", "share_of_atoms": 0.367, "formation_energy_eV_per_atom": -0.238, "structure_is_from": "the Materials Project"}, {"formula": "Cu9Al4", "space_group": "P-43m", "share_of_atoms": 0.217, "formation_energy_eV_per_atom": -0.23, "structure_is_from": "the Materials Project"}], "energy_above_that_mixture_meV_per_atom": 86}, "notes_on_the_results": {"notes": ["No lower state came from starting with parallel spins."]}, "run_times": {"relaxation_and_ground_state": ["The learned potential PET-MAD, first guess at the structure, which DFT may not use (6 atoms): 8 s on 4 vCPUs (AMD EPYC).", "r²SCAN single point, 5 runs (6 atoms): from 6 s (360 k-points, light settings) to 24 s (1,008 k-points) on 4 vCPUs (Intel Xeon), summing to 71 s.", "r²SCAN relaxation, 2 runs (6 atoms): 11 s (432 k-points, 8 steps) and 28 s (1,008 k-points, 6 steps) on 16 vCPUs (Intel Xeon).", "r²SCAN single point with band energies (6 atoms, 576 k-points, bands at 690 k-points): 11 s on 16 vCPUs (Intel Xeon).", "Together these used 19 vCPU-minutes."]}}